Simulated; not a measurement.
{"formula": "Ti2Ge3Si", "space_group": "C222_1", "property": "core-level shift in X-ray photoemission", "of": {"line": "Ti 2p", "reference": "titanium, in space group 194"}, "method": {"name": "r²SCAN without spin–orbit coupling, with a core electron lifted to the Fermi level on one atom in a supercell of 36 atoms, and the valence electrons relaxed (ΔSCF). Our own script subtracts the reference crystal's result", "program": "VASP 6.6.1", "known_error": "In our tests on 43 lines of metals it missed the measured shifts by 0.3 eV on average, and Pd's and Pt's in intermetallics were about 0.6 too high."}, "notes": ["The sites of Ti are numbered as the structure lists them, and a value without a site is the mean over its atoms.", "A positive shift is a higher binding energy than the reference's. The initial-state part is from the level's depth in the ground state, and the screening part is positive where the hole is screened less well than in the reference. Satellites, vibrations and surfaces are left out.", "The level's depth is from the crystal's own cell, and the screening part from two runs of the supercell with the same settings, with the hole and without. There the hole's atom is a species of its own, and the others may have softer PAW files.", "The reference was calculated at its measured structure."], "structure": {"cell": {"a": 4.967, "b": 8.526, "c": 8.701}, "sites": [["Ti", "4a", 0.2468, 0, 0], ["Ti", "4b", 0, 0.2484, 0.25], ["Ge", "4b", 0, 0.5824, 0.25], ["Ge", "8c", 0.2443, 0.1661, 0.5032], ["Si", "4b", 0, 0.9156, 0.25]], "relaxed_in": "r²SCAN", "starting_structure": "an ordered model of a disordered alloy, made by putting other elements into a structure from the Materials Project or the Crystallography Open Database and relaxing it with the learned potential PET-OMat"}, "values": {"binding_energy_from_the_fermi_level_eV": 453.75, "binding_energy_shift_eV": -0.05, "initial_state_part_eV": -0.14, "screening_part_eV": 0.09, "binding_energy_from_the_fermi_level_by_site_eV": {"Ti1": 453.74, "Ti2": 453.76}, "binding_energy_shift_by_site_eV": {"Ti1": -0.06, "Ti2": -0.04}, "initial_state_part_by_site_eV": {"Ti1": -0.15, "Ti2": -0.13}, "screening_part_by_site_eV": {"Ti1": 0.09, "Ti2": 0.08}, "counted_from": "the Fermi level", "reference_counted_from": "the Fermi level"}, "ground_state": {"method": "r²SCAN", "program": "our DFT code", "energy_above_hull_meV_per_atom": 77, "magnetic_order": "none"}, "run_times": {"this_property": ["VASP, r²SCAN ground state with its core levels, 2 runs: 37 s (2 atoms, 6,776 k-points) and 3.0 min (12 atoms, 500 k-points) on 16 vCPUs (AMD EPYC).", "VASP, r²SCAN ΔSCF core-level binding energy from a ground state and a core-hole run, 3 runs (36 atoms): from 5.7 min (48 k-points) to 8.3 min (4×4×4 k-mesh) on 16 vCPUs, summing to 21 min.", "Together these used 6.7 vCPU-hours.", "Its runs, timed or not, include those on its reference."]}}